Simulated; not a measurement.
{"molecule": "AlCl(NH2)", "what": "The cross section and rate for the ionisation of amidochloroaluminium by electrons, with its polarisability, in the gas", "formula": "H2AlClN", "ligands": {"NH2": "amido"}, "about": "Each species is calculated as one molecule in vacuum, in its lowest form found. Molecules are chosen to fill series, and some have never been made.", "series": ["The ions of MCl(NH2), in the gas", "The ions of Al(NH2)X, in the gas", "The ions of AlClX, in the gas", "The ions of AlClₙ(NH2), in the gas", "The ions of AlCl₂₋ₙ(NH2)ₙ, in the gas", "The ions of AlCl(NH2)ₙ, in the gas"], "method": {"structure": "The lowest form found of the neutral, a doublet, from starts that the learned potential OrbMol-v2 proposed. It was relaxed in ωB97X-D3(BJ), in PySCF.", "cross_section": "The binary-encounter-Bethe (BEB) model of Kim and Rudd (Phys. Rev. A 50, 3954), a formula with no fitted constant, on the binding and kinetic energies of Hartree–Fock orbitals from PySCF 2.15.1. Those are in def2-TZVP. The level with the largest share (96%) of the orbital that ωB97X-D3(BJ)'s ion lacks is moved to ωB97M-V's vertical ionisation energy, as is any that lies above that, and the others keep Hartree–Fock's energies, which are often too deep. The rates depend strongly on those levels, so they're rougher than the peak. It's the total over all the ions that a collision gives, but leaves out excitation followed by autoionisation. Orbitals of like energies are listed together. Atoms beyond Ne have that basis uncontracted, and SBKJC core potentials, after Huo and Kim (Chem. Phys. Lett. 319, 576). Ionisation from those cores is left out.", "on_G₀W₀'s_levels": "The same sum, on ωB97X-D3(BJ)'s orbitals in that basis, with their binding energies from PySCF's G₀W₀ (density-fitted, by analytic continuation), and with no level moved. Each estimates a band of the photoelectron spectrum, without spin–orbit coupling, though beyond about 20 eV a real band often breaks up into satellites. Levels that DFT puts deeper than 40 eV only keep DFT's energies, and are marked so. A level's make-up is Löwdin's, in the free atoms' orbitals. Each spin has levels of its own, which only roughly stand for the ion's multiplets.", "dipole_and_polarisability": "ωB97M-V without its VV10 term, in PySCF, with all electrons in x2c-TZVPPall and diffuse functions. The polarisability is the electronic part alone, from the dipole in small static fields."}, "checks_against_measurements": ["On 13 measured peak cross sections of main-group molecules (etchants, CO2 and halides of Si, Ga, Ge and Sn), BEB on Hartree–Fock's levels is off by a mean of 1.54 Å² (20.6%), and it misses the limits that were set beforehand (20% in values, 50% in their differences, and 85% of those with the right sign). Its mean signed error is -9.8%, and its largest is 3.71 Å². Its differences between related molecules are 38% off, and 10 of the 11 that are clearly not zero have the right sign. On those 13, BEB on G₀W₀'s levels is off by 22.7%, and misses the limits too. On 7 more (alcohols, oxides of nitrogen and C2H2), which are too few to judge, the two are off by 12.5% and 20.6%, or 16.1% and 19.5% with a rough value for SiMe4.", "The rates, and the cross sections away from the peak, aren't checked.", "On 240 measured photoelectron bands up to 20 eV, of 50 small closed-shell molecules with no metal (matched in order), G₀W₀ is off by a mean of 0.24 eV (1.6%) and at most 1.0 eV, which passes the limit of 3% that was set beforehand. On 58 measured first bands of closed shells, many with heavy atoms, G₀W₀ is off by a mean of 0.15 eV (1.3%) and at most 0.5 eV, which passes the limit of 3% that was set beforehand. Radicals' aren't checked.", "On 16 measured polarisabilities (of hydrides, halides, three metallocenes and OsO4), ωB97M-V is off by a mean of 0.31 Å³ (3.6%), which passes the limit of 6% that was set beforehand, as do its trends. It had no case like this one, so this counts as unchecked."], "vertical_ionisation_energy_eV": {"ωB97M-V": 8.19, "PBE0-D3(BJ)": 8.41, "r²SCAN-D4": 8.43, "B2GP-PLYP-D3(BJ)": 8.31, "CCSD(T)": 8.31}, "Hartree–Fock_orbitals_[binding_eV,kinetic_eV,electrons]": [[8.9, 13.8, 1, "moved to the ionisation energy"], [11.1, 37.0, 2], [12.5, 22.2, 4], [13.8, 25.4, 1], [14.3, 25.7, 1], [16.1, 31.0, 1], [16.7, 29.5, 1], [17.7, 34.7, 2], [29.0, 14.9, 2], [30.4, 48.4, 2], [422.7, 601.9, 2]], "BEB_cross_section_Å²": {"10 eV": 0.309, "12 eV": 0.703, "15 eV": 1.88, "20 eV": 3.97, "30 eV": 6.62, "50 eV": 8.55, "70 eV": 8.78, "100 eV": 8.32, "200 eV": 6.36, "500 eV": 3.63, "1000 eV": 2.17}, "its_peak": {"eV": 66, "Å²": 8.79}, "BEB_rate_coefficient_for_Maxwellian_electrons_m³_per_s": {"kT = 2 eV": {"value": 4.2e-16, "with_the_methods'_highest_and_lowest_ionisation_energies": [3.7e-16, 4.2e-16]}, "kT = 3 eV": {"value": 2.7e-15, "with_the_methods'_highest_and_lowest_ionisation_energies": [2.5e-15, 2.7e-15]}, "kT = 5 eV": {"value": 1.5e-14, "with_the_methods'_highest_and_lowest_ionisation_energies": [1.4e-14, 1.5e-14]}, "kT = 10 eV": {"value": 6.9e-14, "with_the_methods'_highest_and_lowest_ionisation_energies": [6.8e-14, 6.9e-14]}}, "on_G₀W₀'s_levels": {"G₀W₀_levels_[binding_eV,kinetic_eV,electrons,make-up]": [[8.6, 15.0, 1, "43% Al 3s, 32% Al 3p"], [10.4, 37.7, 2, "88% N 2p"], [12.0, 22.3, 4, "91% Cl 3p"], [13.2, 27.0, 1, "68% Cl 3p"], [13.5, 27.4, 1, "65% Cl 3p, 20% N 2p"], [15.1, 29.4, 1, "56% N 2p"], [15.5, 28.0, 1, "53% N 2p, 21% Al 3s"], [16.8, 35.4, 2, "65% N 2p, 31% H 1s"], [24.7, 15.6, 2, "84% Cl 3s"], [26.5, 48.6, 2, "61% N 2s, 27% H 1s"], [391.5, 601.4, 2, "100% N 1s", "DFT's"]], "BEB_cross_section_Å²": {"10 eV": 0.203, "12 eV": 0.673, "15 eV": 2.07, "20 eV": 4.38, "30 eV": 7.25, "50 eV": 9.28, "70 eV": 9.49, "100 eV": 8.96, "200 eV": 6.82, "500 eV": 3.87, "1000 eV": 2.31}, "its_peak": {"eV": 64, "Å²": 9.51}, "BEB_rate_coefficient_for_Maxwellian_electrons_m³_per_s": {"kT = 2 eV": 3.9e-16, "kT = 3 eV": 2.8e-15, "kT = 5 eV": 1.6e-14, "kT = 10 eV": 7.6e-14}, "agreement": "Its first level, at 8.60 eV, is 5% above ωB97M-V's vertical ionisation energy. Its peak is 8% above that on Hartree–Fock's levels, and its rate at kT = 3 eV is 3% above theirs."}, "in_ωB97M-V": {"dipole_moment_D": 2.26, "mean_polarisability_Å³": 8.62}, "atoms_in_ωB97X-D3(BJ)_Å": "Al 0.000 0.000 0.000; Cl -0.846 -1.209 -1.514; N -1.127 0.652 1.195; H -2.121 0.476 1.181; H -0.875 1.238 1.974", "run_times": ["ωB97X-D3(BJ) relaxations of a neutral species, with its vibrations, and its single points in four functionals and with spin–orbit coupling, and its ions at that structure, its Hartree–Fock orbitals and its dipole in small fields, in PySCF (5 atoms): 147 s on 4 vCPUs (Intel Xeon).", "ωB97X-D3(BJ) single points of a neutral and its cation, with the neutral's Hartree–Fock orbitals and G0W0 levels, in PySCF (5 atoms): 43 s on 4 vCPUs (Intel Xeon)."]}